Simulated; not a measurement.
{"formula": "C4H10N12O8", "space_group": "C2/c", "property": "electric field gradients and quadrupole couplings", "method": {"name": "r²SCAN+rVV10", "program": "dft", "known_error": "In our tests on 74 crystals, 83 quadrupole couplings of various elements lay typically 10% from the measured ones, and within 25% four times in five, though small ones can be far off."}, "notes": ["The gradients are for atoms at rest. Vzz is the tensor's principal value of largest size. A coupling is the size of eQVzz/h, for the isotope's tabulated quadrupole moment Q (Stone, IAEA, INDC(NDS)-0833, 2021). A site's number counts its element's sites in the structure's order.", "Our tests had no ²H, and no ¹⁴N in a molecule. Where water or a CH₃, NH₃ or NH₄ group turns, a measured coupling is an average, and can be far smaller.", "The remaining notes are on the crystal's structure and ground state.", "In a crystal of molecules, the gap in r²SCAN+rVV10 was typically 35 to 45% narrower than by G₀W₀ in our tests."], "caution": "Some of these results are doubtful; see the notes after them.", "structure": {"cell": {"a": 26.484, "b": 4.566, "c": 10.844, "beta": 92.21}, "sites": [["C", "8f", 0.003, 0.1865, 0.3189], ["C", "8f", 0.1086, 0.3358, 0.1012], ["H", "8f", 0.0136, 0.0111, 0.6434], ["H", "8f", 0.0422, 0.2017, 0.3526], ["H", "8f", 0.1877, 0.4476, 0.1435], ["H", "8f", 0.2277, 0.0239, 0.8821], ["H", "8f", 0.2489, 0.1668, 0.2728], ["O", "8f", 0.02, 0.4444, 0.1258], ["O", "8f", 0.1341, 0.2024, 0.4007], ["O", "8f", 0.1845, 0.0986, 0.0006], ["O", "8f", 0.2472, 0.48, 0.1822], ["N", "8f", 0.0695, 0.4696, 0.1564], ["N", "8f", 0.0858, 0.3201, 0.7352], ["N", "8f", 0.0999, 0.1206, 0.0206], ["N", "8f", 0.1338, 0.3185, 0.733], ["N", "8f", 0.1412, 0.0036, 0.9725], ["N", "8f", 0.1487, 0.4752, 0.153]], "relaxed_in": "r²SCAN+rVV10", "starting_structure": "a measured one from the Crystallography Open Database"}, "values": {"sites": {"C1": {"Vzz_1e21_V_per_m2": 5.37, "asymmetry": 0.21}, "C2": {"Vzz_1e21_V_per_m2": -1.18, "asymmetry": 0.6}, "H1": {"Vzz_1e21_V_per_m2": 2.7, "asymmetry": 0.08, "isotope": "2H", "quadrupole_coupling_size_MHz": 0.186, "highest_NQR_line_MHz": 0.144}, "H2": {"Vzz_1e21_V_per_m2": 2.58, "asymmetry": 0.08, "isotope": "2H", "quadrupole_coupling_size_MHz": 0.179, "highest_NQR_line_MHz": 0.138}, "H3": {"Vzz_1e21_V_per_m2": 2.09, "asymmetry": 0.16, "isotope": "2H", "quadrupole_coupling_size_MHz": 0.144, "highest_NQR_line_MHz": 0.114}, "H4": {"Vzz_1e21_V_per_m2": 3.44, "asymmetry": 0.11, "isotope": "2H", "quadrupole_coupling_size_MHz": 0.238, "highest_NQR_line_MHz": 0.185}, "H5": {"Vzz_1e21_V_per_m2": 3.17, "asymmetry": 0.13, "isotope": "2H", "quadrupole_coupling_size_MHz": 0.219, "highest_NQR_line_MHz": 0.171}, "O1": {"Vzz_1e21_V_per_m2": 25.8, "asymmetry": 0.92, "isotope": "17O", "quadrupole_coupling_size_MHz": 15.9, "highest_NQR_line_MHz": 4.27}, "O2": {"Vzz_1e21_V_per_m2": -21.2, "asymmetry": 0.93, "isotope": "17O", "quadrupole_coupling_size_MHz": 13.1, "highest_NQR_line_MHz": 3.51}, "O3": {"Vzz_1e21_V_per_m2": 21.1, "asymmetry": 0.85, "isotope": "17O", "quadrupole_coupling_size_MHz": 13.1, "highest_NQR_line_MHz": 3.55}, "O4": {"Vzz_1e21_V_per_m2": -12.2, "asymmetry": 0.83, "isotope": "17O", "quadrupole_coupling_size_MHz": 7.57, "highest_NQR_line_MHz": 2.06}, "N1": {"Vzz_1e21_V_per_m2": -10.5, "asymmetry": 0.47, "Vzz_axis": "at 86° to its shortest bond (to N)", "isotope": "14N", "quadrupole_coupling_size_MHz": 5.2, "highest_NQR_line_MHz": 4.51}, "N2": {"Vzz_1e21_V_per_m2": -8.92, "asymmetry": 0.71, "Vzz_axis": "at 45° to its shortest bond (to N)", "isotope": "14N", "quadrupole_coupling_size_MHz": 4.41, "highest_NQR_line_MHz": 4.09}, "N3": {"Vzz_1e21_V_per_m2": 10.0, "asymmetry": 0.21, "Vzz_axis": "at 42° to its shortest bond (to C)", "isotope": "14N", "quadrupole_coupling_size_MHz": 4.95, "highest_NQR_line_MHz": 3.97}, "N4": {"Vzz_1e21_V_per_m2": -8.99, "asymmetry": 0.6, "Vzz_axis": "at 48° to its shortest bond (to N)", "isotope": "14N", "quadrupole_coupling_size_MHz": 4.44, "highest_NQR_line_MHz": 4.0}, "N5": {"Vzz_1e21_V_per_m2": 1.0, "asymmetry": 0.63, "Vzz_axis": "towards a neighbouring O", "isotope": "14N", "quadrupole_coupling_size_MHz": 0.493, "highest_NQR_line_MHz": 0.447}, "N6": {"Vzz_1e21_V_per_m2": 6.38, "asymmetry": 0.63, "Vzz_axis": "at 86° to the line to its nearest atom, an H", "isotope": "14N", "quadrupole_coupling_size_MHz": 3.15, "highest_NQR_line_MHz": 2.87}}}, "ground_state": {"method": "r²SCAN+rVV10", "program": "dft", "energy_above_hull_meV_per_atom": 565, "magnetic_order": "none"}, "notes_on_the_results": {"notes": ["By Löwdin's projections, N1's p orbital along the axis of Vzz holds 1.50 electrons, and the two across it 1.04 each on average; N3's p orbital along the axis of Vzz holds 0.97 electrons, and the two across it 1.46 each on average; N4's p orbital along the axis of Vzz holds 1.46 electrons, and the two across it 1.04 each on average. These counts move charge from anions to cations, so they compare only between sites with like neighbours, and to about 0.03 electron. In our tests such counts followed large changes of a gradient, but not always those of about 10%.", "Where the asymmetry is near 1, Vzz's sign and axis say little.", "The remaining notes are on the crystal's structure and ground state.", "Its volume ends 6% smaller and its cell's b ends 6% shorter than in the measured structure from which it began. The calculation leaves out thermal and zero-point expansion."]}, "run_times": {"this_property": ["r²SCAN+rVV10 single point with electric field gradients (68 atoms, 80 k-points): 19 s on 16 vCPUs (AMD EPYC).", "r²SCAN+rVV10 single point (68 atoms, 80 k-points): 45 s on 16 vCPUs (Intel Xeon).", "Together these used 17 vCPU-minutes."]}}